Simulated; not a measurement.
{"formula": "K2Ac2US6", "space_group": "C2/m", "property": "magnetic ground state among collinear orders", "method": {"name": "r²SCAN+rVV10", "program": "dft", "known_error": "On compounds of Ce, Yb and the actinides in our tests, it told rightly whether a magnet has a net moment or is an antiferromagnet in 29 of 41, and gave moments to 30 of 43 that have no magnetic order."}, "notes": ["The moments are spins alone, and a site's is that within a sphere whose radius is about 0.4 of its atom's shortest bond.", "A label such as S1 counts that element's sites, in the structure's order.", "The values with spin–orbit coupling rest on a further run, with no atom moved and the spins started along c. All the others leave it out. A small change in an actinide's spin doesn't show that the coupling matters little.", "A partly filled 5f shell has several states in r²SCAN, and a calculation can end in one that is up to 0.1 eV per atom above the lowest, with another gap and another ranking of the magnetic orders.", "The moments on uranium are the spins alone, without the orbital moment, which opposes the spin and is usually as large or larger. The real moments on uranium, and their order, may be quite different, or they may vanish.", "r²SCAN puts the filled 5f levels of uranium too high and the empty ones too low, so the real gap may be much wider than r²SCAN's."], "caution": "Some of these results are doubtful; see the notes after them.", "values": {"magnetic_order": "ferromagnetic", "kind_of_order_is_decided_in_this_method": false, "net_moment_μB_per_formula_unit": 2.0, "magnetisation_T": 0.067, "site_moments_μB": {"U": 1.9, "S1": -0.03}, "with_spin_orbit": {"sizes_of_spin_moments_μB": {"U": 1.78}, "net_spin_moment_μB_per_formula_unit": 1.89}, "without_it_on_the_same_k_points": {"sizes_of_spin_moments_μB": {"U": 1.9}, "net_spin_moment_μB_per_formula_unit": 2.0}, "list_of_orders": [{"order": "parallel spins", "energy_meV_per_magnetic_atom": 0}, {"order": "spins opposed in none of the U–U pairs at 7.41 Å and all at 7.71 Å", "energy_meV_per_magnetic_atom": 0.0}, {"order": "spins opposed in all of the U–U pairs at 7.41 Å and none at 7.71 Å", "energy_meV_per_magnetic_atom": 0.2}, {"order": "spins opposed in all of the U–U pairs at 7.41 Å and all at 7.71 Å", "energy_meV_per_magnetic_atom": 0.2}]}, "structure": {"cell": {"a": 7.508, "b": 12.771, "c": 7.707, "beta": 108.58}, "sites": [["K", "4g", 0, 0.1699, 0], ["Ac", "4h", 0, 0.3347, 0.5], ["U", "2c", 0, 0, 0.5], ["S", "4i", 0.2319, 0, 0.2945], ["S", "8j", 0.2225, 0.1573, 0.7063]], "relaxed_in": "r²SCAN+rVV10", "starting_structure": "a calculated one from the Alexandria database"}, "ground_state": {"method": "r²SCAN+rVV10", "program": "dft", "energy_above_hull_meV_per_atom": 92}, "notes_on_the_results": {"notes": ["By their coarse meshes of k-points, the list's energies can be several meV off.", "The magnetic order is undecided, since the lowest states are too close to rank with confidence. One of them has opposed spins and no net moment, and the values are for another. The spins lie 7.4 Å or more apart and hardly couple, so they would be paramagnetic at all but the lowest temperatures.", "This is the lowest state found from seven collinear starts. The list's distances and energies, per U, are from rougher runs with fewer k-points, on the structure relaxed from parallel spins. With the full k-points, and relaxed only where that promised a gain, the best other state lies within 0.1 meV per U of it. In the rougher runs, an opposed order at +0.2 meV per U has a gap in r²SCAN+rVV10 that is 0.07 eV wider than parallel spins'. The list leaves out further states, from +0.3 up."]}}